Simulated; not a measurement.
{"series": "water at one passivated site (at H106, a dangling bond on Si, backed by two Si and one Ge (a centre of the Pb family)) in a stack of SiO₂ on strained Si₀.₅Ge₀.₅(001), by the passivant", "what_changes": "the passivant", "about": "These values are gathered from the members' own records, and the series may have further members that aren't given here. A pair of members is compared in the methods that have both. The methods disagree on it if two put it in opposite orders, each by more than any stated margin, and it's otherwise too close to tell if one is within that margin. Signs are counted likewise. A percentage is null where the mean size is within the margin. Agreement between methods doesn't show that they're right.", "quantities": [{"quantity": "the barrier from the start, in eV", "methods_and_checks": [{"for": ["Cl", "F"], "about": "Plane-wave PAW DFT, with waves that fade out about a cutoff of 510 eV and end at 561, the one k-point (¼, ¼, ¼) and 0.01 eV of Gaussian smearing. A learned potential proposed each route, and r²SCAN and HSE06 each relaxed its ends and its elastic band, unless a member's note says otherwise. The other hybrids are single points on HSE06's path, and the other functionals on r²SCAN's. Each member has its own lowest route, so the partner atoms can differ, as well as what the series changes. A route has a start and an end. Each is this route's own local minimum, with the reactants or the products side by side, and their lowest form can lie well under it. A site alone was relaxed once from the clean stack's structure, with no search for lower forms. Against 10 measured activation energies of H₂'s reaction with dangling bonds and of the H's loss, with zero-point terms, HSE06 was 0.35 eV off on average (16% of their size). That missed our marks, but beat predicting no change between like cases. The others' mean misses were: HISS 0.36 eV (17%), r²SCAN 0.39 eV (18%). At the Si and Ge of a channel, its barriers counted from H₂ in the gas were on average 0.33 eV too low (21%), and its energies to free an H atom 0.48 eV too high (18%). Some of the measured barriers count from H₂ dissolved in the oxide, which could move that first error by 0.1 eV (6%) either way. Those are all in Si, SiGe, SiC or SiO₂, and no other material's, passivant's or step's energy was checked. On SiO₂ on strained Si₀.₅Ge₀.₅(001): The disorder of so small a cell leaves a built-in field of about 0.5 V/nm in the film, in HSE06, which shifts its levels with depth."}, {"for": ["H"], "about": "Plane-wave PAW DFT, with waves that fade out about a cutoff of 510 eV and end at 561, the one k-point (¼, ¼, ¼) and 0.01 eV of Gaussian smearing. A learned potential proposed each route, and r²SCAN and HSE06 each relaxed its ends and its elastic band, unless a member's note says otherwise. The other hybrids are single points on HSE06's path, and the other functionals on r²SCAN's. Each member has its own lowest route, so the partner atoms can differ, as well as what the series changes. A route has a start and an end. Each is this route's own local minimum, with the reactants or the products side by side, and their lowest form can lie well under it. Against 10 measured activation energies of H₂'s reaction with dangling bonds and of the H's loss, with zero-point terms, HSE06 was 0.35 eV off on average (16% of their size). That missed our marks, but beat predicting no change between like cases. The others' mean misses were: HISS 0.36 eV (17%), r²SCAN 0.39 eV (18%). At the Si and Ge of a channel, its barriers counted from H₂ in the gas were on average 0.33 eV too low (21%), and its energies to free an H atom 0.48 eV too high (18%). Some of the measured barriers count from H₂ dissolved in the oxide, which could move that first error by 0.1 eV (6%) either way. Those are all in Si, SiGe, SiC or SiO₂, and no other material's, passivant's or step's energy was checked. On SiO₂ on strained Si₀.₅Ge₀.₅(001): The disorder of so small a cell leaves a built-in field of about 0.5 V/nm in the film, in HSE06, which shifts its levels with depth."}], "members": [{"member": "Cl", "HSE06": 0.65, "HISS": 0.71, "r²SCAN": 0.67, "r²SCAN+rVV10": 0.67, "RPBE": 0.62}, {"member": "F", "note": "In r²SCAN another route's start, with the reactants placed otherwise, lies 0.27 eV under this one's, so the barrier from there is that much higher.", "HSE06": 0.85, "HISS": 0.95, "r²SCAN": 0.89, "r²SCAN+rVV10": 0.89, "RPBE": 0.76}, {"member": "H", "note": "In r²SCAN another route's start, with the reactants placed otherwise, lies 0.26 eV under this one's, so the barrier from there is that much higher.", "HSE06": 1.41, "HISS": 1.59, "r²SCAN": 1.38, "r²SCAN+rVV10": 1.38, "RPBE": 1.24}], "agreement": {"margin": 0.05, "all methods": {"on_each_member's_sign": {"agree": 3, "disagree": 0}, "on_each_pair's_order": {"agree": 3, "disagree": 0}}, "HISS against HSE06": {"on_each_member's_sign": {"agree": 3, "disagree": 0}, "on_each_pair's_order": {"agree": 3, "disagree": 0}, "mean_difference": 0.113, "mean_absolute_difference_as_percent_of_the_mean_size": 11.7, "mean_absolute_difference_in_changes_between_members_as_percent_of_their_mean_size": 15.8}, "r²SCAN against HSE06": {"on_each_member's_sign": {"agree": 3, "disagree": 0}, "on_each_pair's_order": {"agree": 3, "disagree": 0}, "mean_difference": 0.01, "mean_absolute_difference_as_percent_of_the_mean_size": 3.1, "mean_absolute_difference_in_changes_between_members_as_percent_of_their_mean_size": 9.2}, "r²SCAN+rVV10 against HSE06": {"on_each_member's_sign": {"agree": 3, "disagree": 0}, "on_each_pair's_order": {"agree": 3, "disagree": 0}, "mean_difference": 0.01, "mean_absolute_difference_as_percent_of_the_mean_size": 3.1, "mean_absolute_difference_in_changes_between_members_as_percent_of_their_mean_size": 9.2}, "RPBE against HSE06": {"on_each_member's_sign": {"agree": 3, "disagree": 0}, "on_each_pair's_order": {"agree": 3, "disagree": 0}, "mean_difference": -0.0967, "mean_absolute_difference_as_percent_of_the_mean_size": 10.0, "mean_absolute_difference_in_changes_between_members_as_percent_of_their_mean_size": 18.4}}}, {"quantity": "the reverse barrier, in eV", "methods_and_checks": [{"for": ["Cl", "F"], "about": "Plane-wave PAW DFT, with waves that fade out about a cutoff of 510 eV and end at 561, the one k-point (¼, ¼, ¼) and 0.01 eV of Gaussian smearing. A learned potential proposed each route, and r²SCAN and HSE06 each relaxed its ends and its elastic band, unless a member's note says otherwise. The other hybrids are single points on HSE06's path, and the other functionals on r²SCAN's. Each member has its own lowest route, so the partner atoms can differ, as well as what the series changes. A route has a start and an end. Each is this route's own local minimum, with the reactants or the products side by side, and their lowest form can lie well under it. A site alone was relaxed once from the clean stack's structure, with no search for lower forms. Against 10 measured activation energies of H₂'s reaction with dangling bonds and of the H's loss, with zero-point terms, HSE06 was 0.35 eV off on average (16% of their size). That missed our marks, but beat predicting no change between like cases. The others' mean misses were: HISS 0.36 eV (17%), r²SCAN 0.39 eV (18%). At the Si and Ge of a channel, its barriers counted from H₂ in the gas were on average 0.33 eV too low (21%), and its energies to free an H atom 0.48 eV too high (18%). Some of the measured barriers count from H₂ dissolved in the oxide, which could move that first error by 0.1 eV (6%) either way. Those are all in Si, SiGe, SiC or SiO₂, and no other material's, passivant's or step's energy was checked. On SiO₂ on strained Si₀.₅Ge₀.₅(001): The disorder of so small a cell leaves a built-in field of about 0.5 V/nm in the film, in HSE06, which shifts its levels with depth."}, {"for": ["H"], "about": "Plane-wave PAW DFT, with waves that fade out about a cutoff of 510 eV and end at 561, the one k-point (¼, ¼, ¼) and 0.01 eV of Gaussian smearing. A learned potential proposed each route, and r²SCAN and HSE06 each relaxed its ends and its elastic band, unless a member's note says otherwise. The other hybrids are single points on HSE06's path, and the other functionals on r²SCAN's. Each member has its own lowest route, so the partner atoms can differ, as well as what the series changes. A route has a start and an end. Each is this route's own local minimum, with the reactants or the products side by side, and their lowest form can lie well under it. Against 10 measured activation energies of H₂'s reaction with dangling bonds and of the H's loss, with zero-point terms, HSE06 was 0.35 eV off on average (16% of their size). That missed our marks, but beat predicting no change between like cases. The others' mean misses were: HISS 0.36 eV (17%), r²SCAN 0.39 eV (18%). At the Si and Ge of a channel, its barriers counted from H₂ in the gas were on average 0.33 eV too low (21%), and its energies to free an H atom 0.48 eV too high (18%). Some of the measured barriers count from H₂ dissolved in the oxide, which could move that first error by 0.1 eV (6%) either way. Those are all in Si, SiGe, SiC or SiO₂, and no other material's, passivant's or step's energy was checked. On SiO₂ on strained Si₀.₅Ge₀.₅(001): The disorder of so small a cell leaves a built-in field of about 0.5 V/nm in the film, in HSE06, which shifts its levels with depth."}], "members": [{"member": "Cl", "HSE06": 0.19, "HISS": 0.27, "r²SCAN": 0.21, "r²SCAN+rVV10": 0.19, "RPBE": 0.13}, {"member": "F", "note": "In r²SCAN another route's start, with the reactants placed otherwise, lies 0.27 eV under this one's, so the barrier from there is that much higher.", "HSE06": 0.97, "HISS": 1.06, "r²SCAN": 0.94, "r²SCAN+rVV10": 0.93, "RPBE": 0.83}, {"member": "H", "note": "In r²SCAN another route's start, with the reactants placed otherwise, lies 0.26 eV under this one's, so the barrier from there is that much higher.", "HSE06": 1.82, "HISS": 2.02, "r²SCAN": 1.85, "r²SCAN+rVV10": 1.83, "RPBE": 1.74}], "agreement": {"margin": 0.05, "all methods": {"on_each_member's_sign": {"agree": 3, "disagree": 0}, "on_each_pair's_order": {"agree": 3, "disagree": 0}}, "HISS against HSE06": {"on_each_member's_sign": {"agree": 3, "disagree": 0}, "on_each_pair's_order": {"agree": 3, "disagree": 0}, "mean_difference": 0.123, "mean_absolute_difference_as_percent_of_the_mean_size": 12.4, "mean_absolute_difference_in_changes_between_members_as_percent_of_their_mean_size": 7.4}, "r²SCAN against HSE06": {"on_each_member's_sign": {"agree": 3, "disagree": 0}, "on_each_pair's_order": {"agree": 3, "disagree": 0}, "mean_difference": 0.00667, "mean_absolute_difference_as_percent_of_the_mean_size": 2.7, "mean_absolute_difference_in_changes_between_members_as_percent_of_their_mean_size": 3.7}, "r²SCAN+rVV10 against HSE06": {"on_each_member's_sign": {"agree": 3, "disagree": 0}, "on_each_pair's_order": {"agree": 3, "disagree": 0}, "mean_difference": -0.01, "mean_absolute_difference_as_percent_of_the_mean_size": 1.7, "mean_absolute_difference_in_changes_between_members_as_percent_of_their_mean_size": 3.1}, "RPBE against HSE06": {"on_each_member's_sign": {"agree": 3, "disagree": 0}, "on_each_pair's_order": {"agree": 3, "disagree": 0}, "mean_difference": -0.0933, "mean_absolute_difference_as_percent_of_the_mean_size": 9.4, "mean_absolute_difference_in_changes_between_members_as_percent_of_their_mean_size": 4.9}}}, {"quantity": "the reaction energy, in eV", "methods_and_checks": [{"for": ["Cl", "F"], "about": "Plane-wave PAW DFT, with waves that fade out about a cutoff of 510 eV and end at 561, the one k-point (¼, ¼, ¼) and 0.01 eV of Gaussian smearing. A learned potential proposed each route, and r²SCAN and HSE06 each relaxed its ends and its elastic band, unless a member's note says otherwise. The other hybrids are single points on HSE06's path, and the other functionals on r²SCAN's. Each member has its own lowest route, so the partner atoms can differ, as well as what the series changes. A route has a start and an end. Each is this route's own local minimum, with the reactants or the products side by side, and their lowest form can lie well under it. A site alone was relaxed once from the clean stack's structure, with no search for lower forms. Against 10 measured activation energies of H₂'s reaction with dangling bonds and of the H's loss, with zero-point terms, HSE06 was 0.35 eV off on average (16% of their size). That missed our marks, but beat predicting no change between like cases. The others' mean misses were: HISS 0.36 eV (17%), r²SCAN 0.39 eV (18%). At the Si and Ge of a channel, its barriers counted from H₂ in the gas were on average 0.33 eV too low (21%), and its energies to free an H atom 0.48 eV too high (18%). Some of the measured barriers count from H₂ dissolved in the oxide, which could move that first error by 0.1 eV (6%) either way. Those are all in Si, SiGe, SiC or SiO₂, and no other material's, passivant's or step's energy was checked. On SiO₂ on strained Si₀.₅Ge₀.₅(001): The disorder of so small a cell leaves a built-in field of about 0.5 V/nm in the film, in HSE06, which shifts its levels with depth."}, {"for": ["H"], "about": "Plane-wave PAW DFT, with waves that fade out about a cutoff of 510 eV and end at 561, the one k-point (¼, ¼, ¼) and 0.01 eV of Gaussian smearing. A learned potential proposed each route, and r²SCAN and HSE06 each relaxed its ends and its elastic band, unless a member's note says otherwise. The other hybrids are single points on HSE06's path, and the other functionals on r²SCAN's. Each member has its own lowest route, so the partner atoms can differ, as well as what the series changes. A route has a start and an end. Each is this route's own local minimum, with the reactants or the products side by side, and their lowest form can lie well under it. Against 10 measured activation energies of H₂'s reaction with dangling bonds and of the H's loss, with zero-point terms, HSE06 was 0.35 eV off on average (16% of their size). That missed our marks, but beat predicting no change between like cases. The others' mean misses were: HISS 0.36 eV (17%), r²SCAN 0.39 eV (18%). At the Si and Ge of a channel, its barriers counted from H₂ in the gas were on average 0.33 eV too low (21%), and its energies to free an H atom 0.48 eV too high (18%). Some of the measured barriers count from H₂ dissolved in the oxide, which could move that first error by 0.1 eV (6%) either way. Those are all in Si, SiGe, SiC or SiO₂, and no other material's, passivant's or step's energy was checked. On SiO₂ on strained Si₀.₅Ge₀.₅(001): The disorder of so small a cell leaves a built-in field of about 0.5 V/nm in the film, in HSE06, which shifts its levels with depth."}], "members": [{"member": "Cl", "HSE06": 0.45, "HISS": 0.43, "r²SCAN": 0.46, "r²SCAN+rVV10": 0.48, "RPBE": 0.49}, {"member": "F", "note": "In r²SCAN another route's start, with the reactants placed otherwise, lies 0.27 eV under this one's, so the barrier from there is that much higher.", "HSE06": -0.11, "HISS": -0.11, "r²SCAN": -0.05, "r²SCAN+rVV10": -0.04, "RPBE": -0.07}, {"member": "H", "note": "In r²SCAN another route's start, with the reactants placed otherwise, lies 0.26 eV under this one's, so the barrier from there is that much higher.", "HSE06": -0.41, "HISS": -0.43, "r²SCAN": -0.47, "r²SCAN+rVV10": -0.46, "RPBE": -0.5}], "agreement": {"margin": 0.05, "all methods": {"on_each_member's_sign": {"agree": 2, "disagree": 0, "too_close_to_tell": 1}, "on_each_pair's_order": {"agree": 3, "disagree": 0}}, "HISS against HSE06": {"on_each_member's_sign": {"agree": 3, "disagree": 0}, "on_each_pair's_order": {"agree": 3, "disagree": 0}, "mean_difference": -0.0133, "mean_absolute_difference_as_percent_of_the_mean_size": 4.1, "mean_absolute_difference_in_changes_between_members_as_percent_of_their_mean_size": 2.3}, "r²SCAN against HSE06": {"on_each_member's_sign": {"agree": 2, "disagree": 0, "too_close_to_tell": 1}, "on_each_pair's_order": {"agree": 3, "disagree": 0}, "mean_difference": 0.00333, "mean_absolute_difference_as_percent_of_the_mean_size": 13.4, "mean_absolute_difference_in_changes_between_members_as_percent_of_their_mean_size": 14.0}, "r²SCAN+rVV10 against HSE06": {"on_each_member's_sign": {"agree": 2, "disagree": 0, "too_close_to_tell": 1}, "on_each_pair's_order": {"agree": 3, "disagree": 0}, "mean_difference": 0.0167, "mean_absolute_difference_as_percent_of_the_mean_size": 15.5, "mean_absolute_difference_in_changes_between_members_as_percent_of_their_mean_size": 14.0}, "RPBE against HSE06": {"on_each_member's_sign": {"agree": 3, "disagree": 0}, "on_each_pair's_order": {"agree": 3, "disagree": 0}, "mean_difference": -0.00333, "mean_absolute_difference_as_percent_of_the_mean_size": 17.5, "mean_absolute_difference_in_changes_between_members_as_percent_of_their_mean_size": 15.1}}}, {"quantity": "the top's height over the separated reactants, with the site neutral, any molecule in the gas and any carrier at the band edge of Si₀.₅Ge₀.₅, in eV", "methods_and_checks": [{"for": ["Cl", "F"], "about": "Plane-wave PAW DFT, with waves that fade out about a cutoff of 510 eV and end at 561, the one k-point (¼, ¼, ¼) and 0.01 eV of Gaussian smearing. A learned potential proposed each route, and r²SCAN and HSE06 each relaxed its ends and its elastic band, unless a member's note says otherwise. The other hybrids are single points on HSE06's path, and the other functionals on r²SCAN's. Each member has its own lowest route, so the partner atoms can differ, as well as what the series changes. A route has a start and an end. Each is this route's own local minimum, with the reactants or the products side by side, and their lowest form can lie well under it. A site alone was relaxed once from the clean stack's structure, with no search for lower forms. Against 10 measured activation energies of H₂'s reaction with dangling bonds and of the H's loss, with zero-point terms, HSE06 was 0.35 eV off on average (16% of their size). That missed our marks, but beat predicting no change between like cases. The others' mean misses were: HISS 0.36 eV (17%), r²SCAN 0.39 eV (18%). At the Si and Ge of a channel, its barriers counted from H₂ in the gas were on average 0.33 eV too low (21%), and its energies to free an H atom 0.48 eV too high (18%). Some of the measured barriers count from H₂ dissolved in the oxide, which could move that first error by 0.1 eV (6%) either way. Those are all in Si, SiGe, SiC or SiO₂, and no other material's, passivant's or step's energy was checked. On SiO₂ on strained Si₀.₅Ge₀.₅(001): The disorder of so small a cell leaves a built-in field of about 0.5 V/nm in the film, in HSE06, which shifts its levels with depth."}, {"for": ["H"], "about": "Plane-wave PAW DFT, with waves that fade out about a cutoff of 510 eV and end at 561, the one k-point (¼, ¼, ¼) and 0.01 eV of Gaussian smearing. A learned potential proposed each route, and r²SCAN and HSE06 each relaxed its ends and its elastic band, unless a member's note says otherwise. The other hybrids are single points on HSE06's path, and the other functionals on r²SCAN's. Each member has its own lowest route, so the partner atoms can differ, as well as what the series changes. A route has a start and an end. Each is this route's own local minimum, with the reactants or the products side by side, and their lowest form can lie well under it. Against 10 measured activation energies of H₂'s reaction with dangling bonds and of the H's loss, with zero-point terms, HSE06 was 0.35 eV off on average (16% of their size). That missed our marks, but beat predicting no change between like cases. The others' mean misses were: HISS 0.36 eV (17%), r²SCAN 0.39 eV (18%). At the Si and Ge of a channel, its barriers counted from H₂ in the gas were on average 0.33 eV too low (21%), and its energies to free an H atom 0.48 eV too high (18%). Some of the measured barriers count from H₂ dissolved in the oxide, which could move that first error by 0.1 eV (6%) either way. Those are all in Si, SiGe, SiC or SiO₂, and no other material's, passivant's or step's energy was checked. On SiO₂ on strained Si₀.₅Ge₀.₅(001): The disorder of so small a cell leaves a built-in field of about 0.5 V/nm in the film, in HSE06, which shifts its levels with depth."}], "members": [{"member": "Cl", "HSE06": 0.99, "HISS": 0.99, "r²SCAN": 0.75, "r²SCAN+rVV10": 0.52, "RPBE": 1.46}, {"member": "F", "note": "In r²SCAN another route's start, with the reactants placed otherwise, lies 0.27 eV under this one's, so the barrier from there is that much higher.", "HSE06": 1.08, "HISS": 1.1, "r²SCAN": 0.85, "r²SCAN+rVV10": 0.63, "RPBE": 1.44}, {"member": "H", "note": "In r²SCAN another route's start, with the reactants placed otherwise, lies 0.26 eV under this one's, so the barrier from there is that much higher.", "HSE06": 1.64, "HISS": 1.75, "r²SCAN": 1.36, "r²SCAN+rVV10": 1.15, "RPBE": 1.9}], "agreement": {"margin": 0.05, "all methods": {"on_each_member's_sign": {"agree": 3, "disagree": 0}, "on_each_pair's_order": {"agree": 2, "disagree": 0, "too_close_to_tell": 1}}, "HISS against HSE06": {"on_each_member's_sign": {"agree": 3, "disagree": 0}, "on_each_pair's_order": {"agree": 3, "disagree": 0}, "mean_difference": 0.0433, "mean_absolute_difference_as_percent_of_the_mean_size": 3.5, "mean_absolute_difference_in_changes_between_members_as_percent_of_their_mean_size": 16.9}, "r²SCAN against HSE06": {"on_each_member's_sign": {"agree": 3, "disagree": 0}, "on_each_pair's_order": {"agree": 3, "disagree": 0}, "mean_difference": -0.25, "mean_absolute_difference_as_percent_of_the_mean_size": 20.2, "mean_absolute_difference_in_changes_between_members_as_percent_of_their_mean_size": 7.7}, "r²SCAN+rVV10 against HSE06": {"on_each_member's_sign": {"agree": 3, "disagree": 0}, "on_each_pair's_order": {"agree": 3, "disagree": 0}, "mean_difference": -0.47, "mean_absolute_difference_as_percent_of_the_mean_size": 38.0, "mean_absolute_difference_in_changes_between_members_as_percent_of_their_mean_size": 6.2}, "RPBE against HSE06": {"on_each_member's_sign": {"agree": 3, "disagree": 0}, "on_each_pair's_order": {"agree": 2, "disagree": 0, "too_close_to_tell": 1}, "mean_difference": 0.363, "mean_absolute_difference_as_percent_of_the_mean_size": 29.4, "mean_absolute_difference_in_changes_between_members_as_percent_of_their_mean_size": 32.3}}}]}